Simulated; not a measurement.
{"formula": "NaLiGeF6", "space_group": "P312", "property": "refractive index and optical absorption", "method": {"name": "r²SCAN by independent particles, moved to HSE06's gap, without excitons, local fields, phonons or spin–orbit coupling", "program": "dft", "known_error": "In our tests on 54 crystals with direct gaps over 1.2 eV, it missed the refractive index measured below the gap by 3% on average, while Abbe numbers were about a quarter too high, and absorption near the edge was often only half the measured."}, "notes": ["The onsets rest on HSE06's gap, which is too narrow in such halides, and leave out excitons, which lower a real edge and so take back part of that error. In our tests on five, that gap lay from 1.5 eV under the measured edge of absorption to 0.3 above it.", "The remaining notes are on the crystal's structure and ground state.", "The gap of a halide in r²SCAN is typically 25 to 35% too narrow, by our tests."], "structure": {"cell": {"a": 5.03, "c": 4.853}, "sites": [["Na", "1a", 0, 0, 0], ["Li", "1d", "1/3", "2/3", 0.5], ["Ge", "1f", "2/3", "1/3", 0.5], ["F", "6l", 0.3788, 0.0302, 0.2898]], "relaxed_in": "r²SCAN", "starting_structure": "a calculated one from the Alexandria database"}, "values": {"refractive_index_at_long_wavelengths": 1.38, "electronic_permittivity": 1.9, "refractive_index_at_589_nm": 1.38, "refractive_index_at_589_nm_by_polarisation": {"across c": 1.39, "along c": 1.38}, "birefringence_at_long_wavelengths": 0.009, "birefringence_at_589_nm": 0.009, "abbe_number": 110, "onset_of_direct_absorption_at_1_per_μm_eV": 9.14, "onset_above_band_gap_eV": 0.26, "onset_of_direct_absorption_at_10_per_μm_eV": 9.52, "direct_absorption_at_589_nm_per_μm": 0, "efficiency_of_an_ideal_solar_cell_0.5_μm_thick_by_direct_absorption_percent": 0.0}, "ground_state": {"method": "r²SCAN", "program": "dft", "energy_above_hull_meV_per_atom": 0, "magnetic_order": "none"}, "notes_on_the_results": {"notes": ["Every transition is moved up by 1.52 eV, which makes the least direct gap 9.04 eV, as in HSE06. The band gap in HSE06 is 8.89 eV, and without phonons nothing is absorbed between the two.", "The transition across r²SCAN's least direct gap, at Γ, is weak: its Kane energy 2|p|²/m is 0.08 eV, as a mean over polarisations (0.12 across c and 0.00 along c). That is summed over the 2 transitions within about 0.03 eV of the lowest. The first transition at that point whose mean Kane energy is 1 eV or more lies 0.12 eV higher.", "Some polarisation reaches 1 per μm at 9.09 eV, and at 9.24 eV all of them do, a spread of 0.15 eV. By axis, it is first reached at 9.24 eV across c and 9.09 eV along c.", "Up to 16 eV, the mean ε₂, smoothed by 0.1 eV, has peaks of 1.1 at 11.0 eV and 2.4 at 13.7 eV."]}, "run_times": {"this_property": ["HSE06 single point (9 atoms, 4×4×4 k-mesh): 11 s on 16 vCPUs (Intel Xeon).", "r²SCAN single point with independent-particle optics (9 atoms, 6×6×6 k-mesh, 64 bands, k·p interpolation between the k-points): 48 s on 4 vCPUs (AMD EPYC).", "r²SCAN single point with independent-particle optics (9 atoms, 6×6×6 k-mesh, 1 k-point for the optics, 21 empty bands): 10 s on 4 vCPUs (AMD EPYC).", "Together these used 6.8 vCPU-minutes."]}}